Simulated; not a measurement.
{"formula": "Sc4C2BiAs", "space_group": "P-6m2", "property": "Bader charges", "method": {"name": "r²SCAN, with Bader's analysis of the density", "program": "our DFT code", "known_error": "In our tests on over 100 crystals, our DFT code's and VASP's mean charges of an element differed by 0.01 e in the median, and by about 0.3 e at most, in perchlorates, where our DFT code's match a calculation with all the electrons."}, "notes": ["Sites are numbered by element in the order of the structure's list, and are given only where an element's atoms differ by 0.05 e or more.", "A Bader charge is not an oxidation state: in a salt it's usually smaller, and in an alloy it also counts how the atoms share the space.", "Our own script averages the atoms' charges, and gives any maximum of the density on a bond between two like atoms of a non-metal or metalloid to those atoms.", "Electrons between the atoms, as in an electride, count as an atom's unless the density has a maximum there.", "The values leave out spin–orbit coupling."], "values": {"mean_charges_e": {"Sc": 1.68, "C": -2.22, "Bi": -0.89, "As": -1.39}, "charges_of_unlike_sites_e": {"Sc1": 1.71, "Sc2": 1.65}, "mean_basin_volumes_Å3": {"Sc": 10.6, "C": 18.8, "Bi": 34.5, "As": 26.8}}, "structure": {"cell": {"a": 3.447, "c": 13.735}, "sites": [["Sc", "2g", 0, 0, 0.3607], ["Sc", "2h", "1/3", "2/3", 0.185], ["C", "2i", "2/3", "1/3", 0.2655], ["Bi", "1a", 0, 0, 0], ["As", "1d", "1/3", "2/3", 0.5]], "relaxed_in": "r²SCAN", "starting_structure": "a calculated one from the Open Quantum Materials Database"}, "ground_state": {"method": "r²SCAN", "program": "our DFT code", "energy_above_hull_meV_per_atom": 47, "magnetic_order": "none"}, "run_times": {"this_property": ["Our DFT code, r²SCAN single point with Bader charges (8 atoms, 784 k-points): 25 s on 4 vCPUs (AMD EPYC)."]}}